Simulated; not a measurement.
{"formula": "K3Na8Fe(NO3)2(SO4)6·6H2O", "space_group": "R-3", "property": "band gap", "method": {"name": "HSE06, without phonons or spin–orbit coupling", "program": "dft", "known_error": "In our tests on 44 magnetic insulators of 3d metals, HSE06 missed the measured gap, mostly an edge of absorption, by 0.7 eV on average, and was usually too wide."}, "notes": ["Excitations within a partly filled d shell can absorb light far below this gap.", "Coordinates of k are in the reciprocal axes of the conventional cell.", "The remaining notes are on the crystal's structure and ground state.", "r²SCAN+U+rVV10 can choose the wrong magnetic order, or give one to a crystal that really has none."], "caution": "The crystal's structure or ground state is in some doubt; see the notes after the results.", "values": {"band_gap_eV": 3.77, "gap_type": "direct", "valence_top_at": "zone-boundary point k = (0, 0, 1.5)", "conduction_bottom_at": "zone-boundary point k = (0, 0, 1.5)", "least_direct_gap_eV": 3.77, "sizes_of_the_largest_moments_within_atomic_spheres_μB": {"Fe": 4.09}}, "structure": {"cell": {"a": 10.745, "c": 24.734}, "sites": [["K", "9d", 0.5, 0, 0.5], ["Na", "6c", 0, 0, 0.3728], ["Na", "18f", 0.0251, 0.5031, 0.7423], ["Fe", "3b", 0, 0, 0.5], ["N", "6c", 0, 0, 0.0723], ["H", "18f", 0.0293, 0.7938, 0.693], ["H", "18f", 0.0612, 0.229, 0.6939], ["S", "18f", 0.0104, 0.498, 0.1109], ["O", "18f", 0.0045, 0.3924, 0.9193], ["O", "18f", 0.0281, 0.7439, 0.2522], ["O", "18f", 0.0554, 0.5251, 0.8354], ["O", "18f", 0.0465, 0.1631, 0.4496], ["O", "18f", 0.0638, 0.1348, 0.9279], ["O", "18f", 0.093, 0.8728, 0.6691]], "relaxed_in": "r²SCAN+U+rVV10 (U = 2.5 eV on Fe)", "starting_structure": "a measured one from the Crystallography Open Database"}, "ground_state": {"method": "r²SCAN+U+rVV10", "program": "dft", "energy_above_hull_meV_per_atom": 0, "band_gap_eV": 2.53, "magnetic_order": "ferromagnetic", "kind_of_order_is_decided_in_this_method": false}, "notes_on_the_results": {"notes": ["Both edges belong to the minority spin.", "The valence bands are as high at Γ, to within 0.01 eV.", "The remaining notes are on the crystal's structure and ground state.", "The magnetic order is undecided, since the lowest states are too close to rank with confidence. The spins lie 10.3 Å or more apart and hardly couple, so they would be paramagnetic at all but the lowest temperatures."]}, "run_times": {"this_property": ["HSE06 single point (68 atoms, 2×2×2 k-mesh, spin-polarised): 38 s on 32 vCPUs (AMD EPYC)."]}}